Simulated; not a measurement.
{"formula": "TmRh4Ge2", "space_group": "Pnma", "property": "Bader charges", "method": {"name": "r²SCAN, with Bader's analysis of the density", "program": "our DFT code", "known_error": "In our tests on ten compounds of lanthanides with 4f in the core, our DFT code's charge on the lanthanide was 0.03 to 0.08 e higher than VASP's, and no other element's differed by more."}, "notes": ["Sites are numbered by element in the order of the structure's list, and are given only where an element's atoms differ by 0.05 e or more.", "A Bader charge is not an oxidation state: in a salt it's usually smaller, and in an alloy it also counts how the atoms share the space.", "Our own script averages the atoms' charges, and gives any maximum of the density on a bond between two like atoms of a non-metal or metalloid to those atoms.", "Electrons between the atoms, as in an electride, count as an atom's unless the density has a maximum there.", "The remaining notes are on the crystal's structure and ground state.", "Tm is calculated as trivalent, with its 4f electrons held in the core, so their moment and levels are left out. Its PAW file is pslibrary's, regenerated with an added f projector that was set by agreement with VASP."], "structure": {"cell": {"a": 11.329, "b": 4.157, "c": 9.093}, "sites": [["Tm", "4c", 0.1739, 0.25, 0.1488], ["Rh", "4c", 0.0012, 0.25, 0.8844], ["Rh", "4c", 0.1554, 0.25, 0.4952], ["Rh", "4c", 0.2316, 0.25, 0.8078], ["Rh", "4c", 0.4378, 0.25, 0.1713], ["Ge", "4c", 0.3613, 0.25, 0.4146], ["Ge", "4c", 0.4411, 0.25, 0.8811]], "relaxed_in": "r²SCAN", "starting_structure": "a calculated one from the Materials Project"}, "values": {"mean_charges_e": {"Tm": 1.69, "Rh": -0.57, "Ge": 0.3}, "charges_of_unlike_sites_e": {"Rh1": -0.63, "Rh2": -0.51, "Rh3": -0.63, "Rh4": -0.52, "Ge1": 0.25, "Ge2": 0.35}, "mean_basin_volumes_Å3": {"Tm": 13.5, "Rh": 17.0, "Ge": 12.8}}, "ground_state": {"method": "r²SCAN", "program": "our DFT code", "energy_above_hull_meV_per_atom": 0, "magnetic_order_without_4f_moments": "none"}, "run_times": {"this_property": ["Our DFT code, r²SCAN single point with Bader charges (28 atoms, 216 k-points): 53 s on 16 vCPUs (AMD EPYC)."]}}